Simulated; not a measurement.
{"series": "Pd adatoms on faces of Pt", "what_changes": "the face", "about": "These values are gathered from the members' own records, and the series may have further members that aren't given here. A pair of members is compared in the methods that have both. The methods disagree on it if two put it in opposite orders, each by more than any stated margin, and it's otherwise too close to tell if one is within that margin. Signs are counted likewise. A percentage is null where the mean size is within the margin. Agreement between methods doesn't show that they're right.", "quantities": [{"quantity": "barrier for hopping, in the easiest direction, in eV", "methods_and_checks": ["Plane-wave PAW in the DFT code. Sites and paths were searched on a learned potential that was corrected to each member's first method, and were converged in every semilocal one, while any hybrid's values are single points. A barrier for hopping is the highest saddle on the lowest route that was found from the adatom's lowest site to a copy of it, less that site's energy. On flat faces, mostly of metals, r²SCAN+rVV10's barriers have a median error of 26% against 87 measurements, which misses our mark of 20%."], "members": [{"member": "Pt(100)", "r²SCAN+rVV10": 0.853, "PBEsol": 0.922, "RPBE": 0.722}, {"member": "Pt(110)", "note": "Its own record lists a doubt.", "PBEsol": 0.787, "r²SCAN+rVV10": 0.741, "RPBE": 0.63}, {"member": "Pt(111)", "note": "Its own record lists a doubt.", "r²SCAN+rVV10": 0.255, "PBEsol": 0.242, "RPBE": 0.21}], "agreement": {"margin": 0.02, "all methods": {"on_each_member's_sign": {"agree": 3, "disagree": 0}, "on_each_pair's_order": {"agree": 3, "disagree": 0}}, "PBEsol against r²SCAN+rVV10": {"on_each_member's_sign": {"agree": 3, "disagree": 0}, "on_each_pair's_order": {"agree": 3, "disagree": 0}, "mean_difference": 0.034, "mean_absolute_difference_as_percent_of_the_mean_size": 6.9, "mean_absolute_difference_in_changes_between_members_as_percent_of_their_mean_size": 13.7}, "RPBE against r²SCAN+rVV10": {"on_each_member's_sign": {"agree": 3, "disagree": 0}, "on_each_pair's_order": {"agree": 3, "disagree": 0}, "mean_difference": -0.0957, "mean_absolute_difference_as_percent_of_the_mean_size": 15.5, "mean_absolute_difference_in_changes_between_members_as_percent_of_their_mean_size": 14.4}}}, {"quantity": "barrier for exchange with a surface atom, in eV", "methods_and_checks": ["Plane-wave PAW in the DFT code. Sites and paths were searched on a learned potential that was corrected to each member's first method, and were converged in every semilocal one, while any hybrid's values are single points. In an exchange the adatom takes a surface atom's place, and that atom becomes the adatom. On flat faces, mostly of metals, r²SCAN+rVV10's barriers have a median error of 26% against 87 measurements, which misses our mark of 20%."], "members": [{"member": "Pt(100)", "r²SCAN+rVV10": 0.674, "PBEsol": 0.774, "RPBE": 0.601}, {"member": "Pt(110)", "note": "Its own record lists a doubt.", "PBEsol": 0.966, "r²SCAN+rVV10": 0.871, "RPBE": 0.805}], "agreement": {"margin": 0.02, "all methods": {"on_each_member's_sign": {"agree": 2, "disagree": 0}, "on_each_pair's_order": {"agree": 1, "disagree": 0}}, "PBEsol against r²SCAN+rVV10": {"on_each_member's_sign": {"agree": 2, "disagree": 0}, "on_each_pair's_order": {"agree": 1, "disagree": 0}, "mean_difference": 0.0975, "mean_absolute_difference_as_percent_of_the_mean_size": 12.6, "mean_absolute_difference_in_changes_between_members_as_percent_of_their_mean_size": 2.5}, "RPBE against r²SCAN+rVV10": {"on_each_member's_sign": {"agree": 2, "disagree": 0}, "on_each_pair's_order": {"agree": 1, "disagree": 0}, "mean_difference": -0.0695, "mean_absolute_difference_as_percent_of_the_mean_size": 9.0, "mean_absolute_difference_in_changes_between_members_as_percent_of_their_mean_size": 3.6}}}, {"quantity": "adsorption energy, in eV", "methods_and_checks": ["Plane-wave PAW in the DFT code. Sites and paths were searched on a learned potential that was corrected to each member's first method, and were converged in every semilocal one, while any hybrid's values are single points. An adsorption energy is from the clean slab and the free atom, and is negative where the atom binds. Against 26 measured adsorption energies of metal atoms, nearly all on metals, r²SCAN+rVV10's median error is 26% (0.53 eV; always guessing the measured median gives 15%), and it binds too strongly in 21. That misses our mark of 10%."], "members": [{"member": "Pt(100)", "r²SCAN+rVV10": -4.39, "PBEsol": -4.354, "RPBE": -3.185}, {"member": "Pt(110)", "note": "Its own record lists a doubt.", "PBEsol": -4.523, "r²SCAN+rVV10": -4.496, "RPBE": -3.243}, {"member": "Pt(111)", "note": "Its own record lists a doubt.", "r²SCAN+rVV10": -3.777, "PBEsol": -3.669, "RPBE": -2.677}], "agreement": {"margin": 0.02, "all methods": {"on_each_member's_sign": {"agree": 3, "disagree": 0}, "on_each_pair's_order": {"agree": 3, "disagree": 0}}, "PBEsol against r²SCAN+rVV10": {"on_each_member's_sign": {"agree": 3, "disagree": 0}, "on_each_pair's_order": {"agree": 3, "disagree": 0}, "mean_difference": 0.039, "mean_absolute_difference_as_percent_of_the_mean_size": 1.4, "mean_absolute_difference_in_changes_between_members_as_percent_of_their_mean_size": 18.8}, "RPBE against r²SCAN+rVV10": {"on_each_member's_sign": {"agree": 3, "disagree": 0}, "on_each_pair's_order": {"agree": 3, "disagree": 0}, "mean_difference": 1.19, "mean_absolute_difference_as_percent_of_the_mean_size": 28.1, "mean_absolute_difference_in_changes_between_members_as_percent_of_their_mean_size": 21.3}}}]}